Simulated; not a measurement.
{"formula": "Cs2SeBr4", "space_group": "I4/mmm", "property": "phonon spectrum", "method": {"name": "harmonic phonons by finite displacements in r²SCAN+rVV10", "program": "The DFT code for the forces and phonopy 4.13 for the interpolation, with our own scripts for the force constants and sums", "known_error": "In our tests of r²SCAN on insulators without moments, the highest optical frequency at Γ, without any longitudinal shift, was typically 1.3% from the measured one (91 crystals) and the entropy at 298 K 1.2% (62), with nine in ten within about 6 and 4%, but one soft polar mode was 30% too low."}, "notes": ["The force constants are from frozen waves at 4 distinct wavevectors, on a superlattice that is at least 14 Å across.", "The LO–TO splitting is from Born charges and ε∞ found by perturbation theory with r²SCAN.", "The optical frequencies at Γ are without the shift of the longitudinal modes.", "The sums over the modes are given whether or not the crystal survives to each temperature, and leave out anharmonicity and thermal expansion.", "An instability between the calculated wavevectors could be missed, as could a weak one to a uniform strain.", "The Debye temperature is that of a Debye spectrum with the same mean frequency, and can lie far from the usual one, which rests on the sound waves.", "A negative frequency is an imaginary one.", "Wavevectors q are in the reciprocal axes of the conventional cell.", "The remaining notes are on the crystal's structure and ground state.", "The gap of a halide in r²SCAN+rVV10 is typically 25 to 35% too narrow, by our tests."], "caution": "Some of these results are doubtful; see the notes after them.", "structure": {"cell": {"a": 7.716, "c": 9.686}, "sites": [["Cs", "4d", 0, 0.5, 0.25], ["Se", "2a", 0, 0, 0], ["Br", "8h", 0.2402, 0.2402, 0]], "relaxed_in": "r²SCAN+rVV10", "starting_structure": "a calculated one from the Alexandria database"}, "values": {"has_imaginary_modes": false, "highest_frequency_cm-1": 206, "optical_frequencies_at_gamma_cm-1": [11, 11, 48, 48, 53, 67, 77, 77, 79, 79, 101, 101, 115, 124, 139, 157, 166, 166], "highest_longitudinal_frequency_at_gamma_cm-1": 206, "frequencies_at_zone_boundary_cm-1": {"q = (1/2, 0, 1/2)": [20, 26, 30, 33, 43, 47, 56, 63, 66, 69, 78, 79, 82, 95, 102, 110, 124, 142, 150, 156, 194], "q = (1/2, 1/2, 0)": [24, 27, 32, 36, 44, 49, 60, 61, 64, 66, 79, 80, 85, 95, 101, 108, 123, 144, 154, 160, 178], "q = (0, 0, 1)": [33, 33, 49, 49, 51, 51, 59, 61, 61, 62, 69, 81, 82, 97, 97, 111, 125, 139, 157, 173, 173]}, "dispersion_cm-1": {"(ζ, 0, 0)": {"ζ = 0": [0, 0, 0, 11, 11, 48, 53, 56, 67, 77, 77, 79, 79, 101, 102, 115, 124, 139, 157, 166, 206], "ζ = 1/4*": [15, 16, 21, 21, 26, 46, 50, 59, 71, 72, 74, 80, 82, 99, 102, 113, 124, 140, 157, 158, 204], "ζ = 1/2*": [27, 33, 35, 35, 40, 41, 48, 66, 67, 68, 76, 78, 84, 95, 103, 110, 124, 140, 152, 156, 197], "ζ = 3/4*": [32, 38, 45, 46, 46, 48, 52, 62, 62, 72, 74, 76, 82, 95, 100, 110, 125, 137, 156, 166, 183], "ζ = 1": [33, 33, 49, 49, 51, 51, 59, 61, 61, 62, 69, 81, 82, 97, 97, 111, 125, 139, 157, 173, 173]}, "(ζ, ζ, 0)": {"ζ = 0": [0, 0, 0, 11, 11, 48, 53, 56, 67, 77, 77, 79, 79, 101, 102, 115, 124, 139, 157, 166, 206], "ζ = 1/8*": [9, 10, 15, 19, 19, 46, 54, 55, 69, 73, 77, 78, 82, 101, 101, 114, 124, 139, 157, 165, 202], "ζ = 1/4*": [17, 18, 22, 32, 35, 43, 55, 56, 68, 74, 74, 78, 84, 99, 101, 112, 124, 140, 157, 163, 193], "ζ = 3/8*": [22, 24, 29, 39, 42, 44, 59, 60, 63, 69, 78, 78, 85, 96, 101, 109, 124, 143, 155, 161, 183], "ζ = 1/2": [24, 27, 32, 36, 44, 49, 60, 61, 64, 66, 79, 80, 85, 95, 101, 108, 123, 144, 154, 160, 178]}, "(0, 0, ζ)": {"ζ = 0": [0, 0, 0, 11, 11, 48, 48, 53, 67, 77, 79, 79, 95, 101, 101, 115, 127, 139, 157, 166, 166], "ζ = 1/4*": [-1, -1, 19, 21, 21, 49, 49, 54, 67, 78, 78, 78, 94, 100, 100, 114, 127, 139, 157, 167, 167], "ζ = 1/2*": [17, 17, 33, 33, 37, 50, 50, 58, 68, 74, 74, 79, 90, 99, 99, 113, 126, 139, 157, 169, 169], "ζ = 3/4*": [28, 28, 44, 44, 50, 50, 52, 61, 67, 67, 69, 81, 86, 97, 97, 111, 126, 139, 157, 172, 172], "ζ = 1": [33, 33, 49, 49, 51, 51, 59, 61, 61, 62, 69, 81, 82, 97, 97, 111, 125, 139, 157, 173, 173]}}, "density_of_states": {"bin_width_cm-1": 20, "percent_of_modes": [2, 17, 17, 20, 12, 8, 7, 8, 5, 3, 0]}, "mean_frequency_cm-1": 84, "mean_frequency_by_element_cm-1": {"Cs": 55, "Se": 122, "Br": 89}, "debye_temperature_of_the_mean_frequency_K": 161, "widest_gap_cm-1": 10, "branch_groups": [{"branches": 16, "range_cm-1": [0, 115], "kinetic_energy_percent": {"Br": 57, "Cs": 37}}, {"branches": 1, "range_cm-1": [123, 127], "kinetic_energy_percent": {"Se": 65, "Br": 33}}, {"branches": 4, "range_cm-1": [137, 206], "kinetic_energy_percent": {"Br": 64, "Se": 35}}], "zero_point_energy_meV_per_atom": 15.7, "vibrational_free_energy_meV_per_atom": {"50 K": 13, "100 K": 3, "200 K": -34, "298 K": -82, "600 K": -274, "1000 K": -590}, "vibrational_entropy_J_per_K_mol_atoms": {"50 K": 13.0, "100 K": 26.2, "200 K": 42.2, "298 K": 51.9, "600 K": 69.2, "1000 K": 81.9}, "isochoric_heat_capacity_J_per_K_mol_atoms": {"50 K": 15.9, "100 K": 21.6, "200 K": 24.0, "298 K": 24.5, "600 K": 24.8, "1000 K": 24.9}, "isochoric_specific_heat_at_298_K_J_per_g_K": 0.258, "mean_on_site_force_constant_N_per_m": {"Cs": 28, "Se": 84, "Br": 46}, "rms_displacement_along_one_axis_at_298_K_Å": null, "rms_displacement_along_one_axis_at_0_K_Å": null, "rms_displacement_by_axis_at_298_K_Å": null}, "ground_state": {"method": "r²SCAN+rVV10", "program": "dft", "energy_above_hull_meV_per_atom": 59, "magnetic_order": "none"}, "notes_on_the_results": {"notes": ["No mode is imaginary at the wavevectors that were calculated. Between them the interpolation dips to 5i cm⁻¹ in a few modes, which is probably its own error.", "The zone's boundary is listed only where a wave doubles the cell. The softest mode there has 46% of its kinetic energy on Cs, 44% on Br and 10% on Se. Cs moves furthest.", "The displacements are unsettled and may be far off, and the sums at 50 to 200 K are less sure than the rest, since they rest on the longest waves, which the interpolation makes too soft.", "The dispersion's lines are in the reciprocal axes of the conventional cell, and run from Γ up to the wave that doubles the primitive cell. A point with * is interpolated, which is least sure for the lowest branches, and can make a real mode imaginary. At ζ = 0 the longitudinal modes have their shift for that direction. Here the interpolation may well make the lowest modes too soft."]}, "run_times": {"this_property": ["r²SCAN+rVV10 single point (7 atoms, 128 k-points): 21 s on 4 vCPUs (Intel Xeon).", "r²SCAN+rVV10 single point, 19 runs: from 9 s to 59 s (both of those: 14 atoms, 64 k-points) on 16 vCPUs, summing to 6.4 min.", "r²SCAN DFPT permittivity and Born charges with their ground state (7 atoms, 75 k-points, further k-points of its own for the field's response): 16 s on 16 vCPUs (Intel Xeon).", "phonopy, phonon spectrum and thermal properties from given force constants (7 atoms): 2 s on 4 vCPUs (AMD EPYC).", "phonopy, phonon density of states from given force constants (7 atoms): 2 s on 4 vCPUs (AMD EPYC).", "phonopy, phonon dispersion from given force constants (7 atoms): 2 s on 4 vCPUs (AMD EPYC).", "Together these used 1.8 vCPU-hours."]}}